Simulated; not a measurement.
{"material": "Pd₅B₂ on GaN(000-1)", "family": "contacts to nitride semiconductors", "design": {"semiconductor": "GaN", "face": "(000-1)", "contact": "Pd5B2"}, "name": "Pd₅B₂ on GaN(000-1)", "semiconductor": "GaN", "semiconductor_face": "(000-1)", "contact": "Pd5B2", "contact_structure": "relaxed from COD 1525620", "contact_space_group": "C2/c", "spin": "none, so any magnetic order is left out", "terminating_element": null, "segregated_element": null, "method": "Periodic cells of alternating semiconductor and contact, each with two interfaces and its own orientation of the contact, which takes the strain. The learned potential PET-MAD chose each cell's endings and arrangement. Our DFT code then relaxed all but the semiconductor's middle in r²SCAN (PAW, 480 eV). A barrier joins r²SCAN's Fermi level to the bulk's HSE06 band edges through the electrostatic potential in that middle, with spin–orbit coupling in the valence edge. It is the named face's, and the interface energy is the mean of that face's and the opposite one's. The interface energy is against the bulk semiconductor and the strained contact, whose strain energy is the learned potential's, at the chemical potentials given, which are in the middle of any range that is left free, and against the pure element for any added atoms. That with no reservoir has each cell at the potentials that favour it least, of those that the two crystals allow. A relaxation has settled once its forces are under 0.12 eV/Å and the next step promises under 0.03 eV, or once they are under 0.35 eV/Å and two steps have gained under 0.03 eV.", "check_against_measurements": {"summary": "This method failed its comparison with measurements on such contacts. Against published electron barriers of 13 contacts on GaN and AlN, it was 1.16 eV off (root mean square), though studies of n-type and p-type layers differ by more than that among themselves. Within one study, the difference between two contacts was 1.00 eV off, which is worse than the 0.42 eV of predicting none. AlGaN₂, BN, most compounds and interface energies are unchecked. That comparison came before the search was made to favour stoichiometric faces, and a rerun of most of its cases was still worse than predicting none. The calculated gaps of GaN and AlN are 3.15 and 5.61 eV, against a measured 3.43 (Liu et al., MRS Proceedings) and 6.02 (Physical Review B 82, 075208, 2010). So these values are this method's, and aren't known to be a real contact's.", "properties": {}}, "notes": ["with one cell, the barrier is that of the arrangement found, and another search could give a different one", "on this polar face the barrier is rough, as the potential's slope in the semiconductor's middle is followed in a straight line to the face", "every interface is clean and at 0 K; the search lets the outer 3 to 4 Å of each crystal mix, which for a reactive metal can take up most or all of the contact, as that may be only 11 Å thick", "the search is short and can miss the lowest arrangement, and the barriers have no image lowering or band bending", "the k-mesh is shifted to leave out the zone's centre, so states at a band's very edge aren't sampled; a negative barrier means that the Fermi level lies in the band, and its size is rough", "VASP supplied the band edges' small steps from the k-mesh to the true extrema, and the spin–orbit shift", "in choosing the cells, any more or less N than a stoichiometric face has was priced at whichever end of the semiconductor's range of chemical potentials favours it least", "the search could add or remove outer atoms, so the element that meets the contact needn't be the one that usually ends this face"], "caution": "Some of these results are doubtful; see the notes after them.", "electron_barrier_eV": 0.4, "hole_barrier_eV": 2.75, "hse06_band_gap_eV": 3.15, "interface_energy_J_per_m2": 1.06, "interface_energy_with_no_reservoir_J_per_m2": 1.19, "values_are": "means over the cells", "cells_without_a_result": 0, "barrier_standard_error_eV": 0.27, "barrier_standard_error_is": "from the 0.27 eV by which such a contact's cells usually scatter", "chemical_potentials_against_the_elements_eV": {"Ga": -0.65, "N": -0.65, "Pd": -0.19, "B": -0.47}, "cells": [{"contact_face": "(100)", "contact_strains_percent": [0.7, -3.7], "area_angstrom2": 52.8, "formula": "B16Ga55N54Pd39", "electron_barrier_eV": 0.4, "hole_barrier_eV": 2.75, "interface_energy_J_per_m2": 1.06, "rough_electron_barrier_at_the_opposite_face_eV": 1.46, "k_mesh": [6, 4, 1], "largest_force_eV_per_angstrom": 0.098, "relaxation_settled": true, "thickest_mixed_layer_angstrom": 0.5, "contact_atoms": 55, "contact_atoms_over_3.6_angstrom_from_the_semiconductors": 34, "structure_from_the_learned_potential": {"lattice_angstrom": [[4.783, 2.761, 0.0], [-4.783, 8.284, 0.0], [1.286, -3.995, 37.023]], "species": ["Pd", "Pd", "Pd", "Pd", "B", "B", "B", "B", "Pd", "Pd", "Pd", "Pd", "Pd", "Pd", "Pd", "Pd", "Ga", "Ga", "Ga", "Ga", "Ga", "Ga", "N", "N", "N", "N", "N", "N", "Ga", "Ga", "Ga", "Ga", "Ga", "Ga", "N", "N", "N", "N", "N", "N", "Ga", "Ga", "Ga", "Ga", "Ga", "Ga", "N", "N", "N", "N", "N", "N", "Ga", "Ga", "Ga", "Ga", "Ga", "Ga", "N", "N", "N", "N", "N", "N", "Ga", "Ga", "Ga", "Ga", "Ga", "Ga", "N", "N", "N", "N", "N", "N", "Ga", "Ga", "Ga", "Ga", "Ga", "Ga", "N", "N", "N", "N", "N", "N", "Ga", "Ga", "Ga", "Ga", "Ga", "Ga", "N", "N", "N", "N", "N", "N", "Ga", "Ga", "Ga", "Ga", "Ga", "Ga", "N", "N", "N", "N", "N", "N", "Ga", "Ga", "Ga", "Ga", "Ga", "Ga", "N", "N", "N", "N", "N", "N", "B", "B", "B", "B", "Pd", "Ga", "Pd", "Pd", "Pd", "Pd", "Pd", "Pd", "Pd", "Pd", "Pd", "Pd", "B", "B", "B", "B", "Pd", "Pd", "Pd", "Pd", "Pd", "Pd", "Pd", "Pd", "Pd", "Pd", "Pd", "Pd", "B", "B", "B", "B", "Pd", "Pd", "Pd", "Pd"], "cartesian_positions_angstrom": [[1.979, 7.662, -15.389], [-0.441, 6.3, -15.448], [1.941, 2.121, -15.412], [4.344, 3.46, -15.475], [2.555, 3.883, -14.368], [-3.433, 8.616, -14.403], [0.147, 8.02, -14.377], [-0.97, 4.549, -14.35], [-1.62, 2.823, -13.324], [0.787, 4.196, -13.277], [-1.64, 8.329, -13.348], [-4.012, 6.946, -13.307], [0.855, 6.948, -12.798], [0.653, 1.458, -12.84], [3.141, 2.691, -12.822], [-1.574, 5.66, -12.772], [-1.579, 2.753, -10.747], [-0.003, 5.497, -10.714], [-1.585, 8.295, -10.752], [0.02, 0.016, -10.722], [1.573, 8.28, -10.699], [1.615, 2.763, -10.708], [1.601, 6.42, -10.062], [0.009, 3.668, -10.059], [-1.604, 6.454, -10.068], [-0.002, 9.217, -10.064], [3.197, 3.693, -10.036], [-3.168, 9.197, -10.038], [0.001, 3.673, -8.091], [1.595, 6.433, -8.088], [-0.004, 9.206, -8.094], [-3.184, 9.199, -8.08], [-1.597, 6.442, -8.09], [3.19, 3.681, -8.078], [1.59, 8.279, -7.475], [-0.004, 5.517, -7.472], [1.594, 2.757, -7.46], [-1.594, 2.761, -7.46], [-1.59, 8.279, -7.462], [4.784, 2.758, -7.459], [1.594, 8.283, -5.509], [-1.592, 8.282, -5.502], [3.189, 5.523, -5.501], [-0.0, 5.521, -5.507], [0.002, -0.001, -5.501], [1.595, 2.761, -5.502], [0.001, 9.202, -4.873], [-3.187, 9.203, -4.873], [1.592, 6.442, -4.875], [-1.594, 6.44, -4.875], [3.19, 3.681, -4.873], [0.0, 3.681, -4.873], [0.0, 9.204, -2.917], [-3.188, 9.204, -2.917], [1.594, 6.443, -2.917], [-1.594, 6.443, -2.917], [3.188, 3.682, -2.917], [0.0, 3.682, -2.917], [1.594, 8.284, -2.277], [-1.594, 8.284, -2.277], [3.188, 5.522, -2.277], [0.0, 5.522, -2.277], [0.0, 0.0, -2.277], [1.594, 2.761, -2.277], [1.594, 8.284, -0.32], [-1.594, 8.284, -0.32], [3.188, 5.522, -0.32], [0.0, 5.522, -0.32], [0.0, 0.0, -0.32], [1.594, 2.761, -0.32], [0.0, 9.204, 0.32], [-3.188, 9.204, 0.32], [1.594, 6.443, 0.32], [-1.594, 6.443, 0.32], [3.188, 3.682, 0.32], [0.0, 3.682, 0.32], [0.0, 9.204, 2.277], [-3.188, 9.204, 2.277], [1.594, 6.443, 2.277], [-1.594, 6.443, 2.277], [3.188, 3.682, 2.277], [0.0, 3.682, 2.277], [1.594, 8.284, 2.917], [-1.594, 8.284, 2.917], [3.188, 5.522, 2.917], [0.0, 5.522, 2.917], [0.0, 0.0, 2.917], [1.594, 2.761, 2.917], [1.593, 8.286, 4.86], [-1.596, 8.29, 4.86], [3.191, 5.525, 4.86], [0.003, 5.528, 4.858], [0.002, 0.001, 4.859], [1.596, 2.764, 4.859], [-0.004, 9.207, 5.523], [-3.193, 9.207, 5.526], [1.597, 6.444, 5.511], [-1.596, 6.45, 5.504], [3.192, 3.679, 5.515], [0.004, 3.685, 5.507], [-1.6, 6.446, 7.433], [0.002, 3.694, 7.44], [3.197, 3.685, 7.448], [0.0, 9.204, 7.458], [1.584, 0.933, 7.461], [1.6, 6.437, 7.45], [-3.186, 5.527, 8.098], [-1.573, 2.754, 8.093], [-0.016, 5.535, 8.091], [-1.61, 8.288, 8.122], [1.602, 2.776, 8.122], [-0.002, 11.039, 8.151], [1.619, 8.193, 10.03], [-1.633, 8.278, 10.038], [-1.563, 2.817, 10.038], [0.039, 5.538, 10.033], [1.567, 2.848, 10.051], [-0.014, 11.03, 10.082], [1.612, 6.407, 10.611], [0.006, 9.132, 10.672], [1.562, 0.985, 10.708], [-1.623, 6.437, 10.718], [0.001, 3.736, 10.698], [3.213, 3.703, 10.756], [0.03, 8.957, 12.107], [1.565, 1.028, 12.159], [-1.691, 6.504, 12.154], [3.139, 3.868, 12.204], [2.089, 5.779, 12.656], [0.084, 3.975, 12.69], [0.204, 10.716, 13.141], [-1.707, 8.392, 13.225], [-3.152, 5.707, 13.472], [2.117, 2.636, 13.581], [-0.294, 6.281, 13.702], [-0.598, 1.95, 13.948], [1.605, 4.95, 15.192], [-1.231, 4.259, 15.166], [-3.453, 8.513, 15.484], [-0.683, 9.271, 15.493], [-1.55, 2.716, 16.553], [-3.773, 6.763, 16.81], [2.452, 1.52, 16.807], [0.04, 5.479, 16.523], [3.478, 3.403, 16.437], [1.073, 7.418, 16.314], [0.695, 2.662, 16.415], [-1.67, 6.696, 16.315], [-3.156, 8.345, 18.199], [-0.887, 4.212, 18.018], [1.661, 5.314, 18.027], [-0.668, 9.56, 18.217], [1.91, 2.756, 18.922], [-0.503, 6.892, 18.867], [-0.585, 1.562, 18.928], [-2.992, 5.688, 18.866], [3.737, 2.544, 19.876], [1.357, 6.615, 19.712], [0.099, 3.335, 19.725], [-2.261, 7.373, 19.847], [-1.686, 3.579, 20.815], [-4.073, 7.705, 20.923], [0.712, 4.952, 20.85], [-1.688, 9.086, 20.906]]}, "structure_relaxed_in_r2scan": {"lattice_angstrom": [[4.783, 2.761, 0.0], [-4.783, 8.284, 0.0], [1.282, -3.978, 36.92]], "species": ["Pd", "Pd", "Pd", "Pd", "B", "B", "B", "B", "Pd", "Pd", "Pd", "Pd", "Pd", "Pd", "Pd", "Pd", "Ga", "Ga", "Ga", "Ga", "Ga", "Ga", "N", "N", "N", "N", "N", "N", "Ga", "Ga", "Ga", "Ga", "Ga", "Ga", "N", "N", "N", "N", "N", "N", "Ga", "Ga", "Ga", "Ga", "Ga", "Ga", "N", "N", "N", "N", "N", "N", "Ga", "Ga", "Ga", "Ga", "Ga", "Ga", "N", "N", "N", "N", "N", "N", "Ga", "Ga", "Ga", "Ga", "Ga", "Ga", "N", "N", "N", "N", "N", "N", "Ga", "Ga", "Ga", "Ga", "Ga", "Ga", "N", "N", "N", "N", "N", "N", "Ga", "Ga", "Ga", "Ga", "Ga", "Ga", "N", "N", "N", "N", "N", "N", "Ga", "Ga", "Ga", "Ga", "Ga", "Ga", "N", "N", "N", "N", "N", "N", "Ga", "Ga", "Ga", "Ga", "Ga", "Ga", "N", "N", "N", "N", "N", "N", "B", "B", "B", "B", "Pd", "Ga", "Pd", "Pd", "Pd", "Pd", "Pd", "Pd", "Pd", "Pd", "Pd", "Pd", "B", "B", "B", "B", "Pd", "Pd", "Pd", "Pd", "Pd", "Pd", "Pd", "Pd", "Pd", "Pd", "Pd", "Pd", "B", "B", "B", "B", "Pd", "Pd", "Pd", "Pd"], "cartesian_positions_angstrom": [[2.001, 7.658, -15.364], [-0.415, 6.304, -15.397], [1.96, 2.128, -15.372], [4.37, 3.466, -15.405], [2.563, 3.893, -14.378], [-3.389, 8.622, -14.403], [0.177, 8.042, -14.386], [-0.958, 4.546, -14.366], [-1.596, 2.828, -13.346], [0.8, 4.217, -13.311], [-1.607, 8.338, -13.356], [-3.991, 6.96, -13.323], [0.887, 6.967, -12.794], [0.673, 1.464, -12.83], [3.151, 2.7, -12.824], [-1.547, 5.671, -12.774], [-1.577, 2.755, -10.794], [-0.001, 5.501, -10.739], [-1.585, 8.304, -10.796], [0.024, 0.022, -10.749], [1.573, 8.295, -10.725], [1.618, 2.771, -10.736], [1.603, 6.427, -10.068], [0.008, 3.672, -10.06], [-1.602, 6.462, -10.066], [-0.005, 9.223, -10.06], [3.201, 3.701, -10.032], [-3.164, 9.204, -10.035], [-0.001, 3.675, -8.111], [1.592, 6.436, -8.11], [-0.007, 9.21, -8.111], [-3.187, 9.203, -8.097], [-1.6, 6.446, -8.109], [3.189, 3.683, -8.095], [1.589, 8.281, -7.466], [-0.006, 5.521, -7.464], [1.592, 2.761, -7.45], [-1.597, 2.764, -7.452], [-1.593, 8.282, -7.452], [4.782, 2.761, -7.448], [1.592, 8.282, -5.516], [-1.594, 8.282, -5.509], [3.187, 5.524, -5.509], [-0.003, 5.522, -5.516], [-0.001, -0.001, -5.507], [1.592, 2.761, -5.508], [0.001, 9.203, -4.862], [-3.188, 9.204, -4.86], [1.591, 6.443, -4.864], [-1.596, 6.441, -4.864], [3.188, 3.683, -4.861], [-0.001, 3.683, -4.862], [0.0, 9.204, -2.917], [-3.188, 9.204, -2.917], [1.594, 6.443, -2.917], [-1.594, 6.443, -2.917], [3.188, 3.682, -2.917], [0.0, 3.682, -2.917], [1.594, 8.284, -2.277], [-1.594, 8.284, -2.277], [3.188, 5.522, -2.277], [0.0, 5.522, -2.277], [0.0, 0.0, -2.277], [1.594, 2.761, -2.277], [1.594, 8.284, -0.32], [-1.594, 8.284, -0.32], [3.188, 5.522, -0.32], [0.0, 5.522, -0.32], [0.0, 0.0, -0.32], [1.594, 2.761, -0.32], [0.0, 9.204, 0.32], [-3.188, 9.204, 0.32], [1.594, 6.443, 0.32], [-1.594, 6.443, 0.32], [3.188, 3.682, 0.32], [0.0, 3.682, 0.32], [0.0, 9.204, 2.277], [-3.188, 9.204, 2.277], [1.594, 6.443, 2.277], [-1.594, 6.443, 2.277], [3.188, 3.682, 2.277], [0.0, 3.682, 2.277], [1.594, 8.284, 2.917], [-1.594, 8.284, 2.917], [3.188, 5.522, 2.917], [0.0, 5.522, 2.917], [0.0, 0.0, 2.917], [1.594, 2.761, 2.917], [1.588, 8.282, 4.87], [-1.603, 8.287, 4.869], [3.188, 5.519, 4.868], [-0.002, 5.526, 4.867], [-0.003, -0.006, 4.869], [1.593, 2.758, 4.868], [-0.01, 9.202, 5.527], [-3.198, 9.203, 5.529], [1.596, 6.442, 5.505], [-1.602, 6.45, 5.504], [3.19, 3.673, 5.515], [0.002, 3.683, 5.498], [-1.61, 6.448, 7.451], [-0.002, 3.69, 7.445], [3.195, 3.674, 7.467], [-0.012, 9.193, 7.482], [1.573, 0.923, 7.483], [1.6, 6.433, 7.46], [-3.193, 5.521, 8.091], [-1.573, 2.747, 8.075], [-0.02, 5.534, 8.066], [-1.625, 8.285, 8.142], [1.593, 2.77, 8.114], [-0.008, 11.025, 8.162], [1.613, 8.182, 10.044], [-1.672, 8.281, 10.09], [-1.557, 2.805, 10.042], [0.034, 5.544, 10.024], [1.548, 2.844, 10.061], [-0.025, 10.997, 10.12], [1.62, 6.391, 10.579], [-0.004, 9.082, 10.695], [1.515, 1.002, 10.737], [-1.624, 6.421, 10.699], [-0.008, 3.753, 10.678], [3.194, 3.69, 10.718], [0.027, 8.849, 12.149], [1.434, 1.092, 12.218], [-1.671, 6.478, 12.154], [3.125, 3.879, 12.179], [2.102, 5.749, 12.646], [0.085, 4.033, 12.695], [0.132, 10.636, 13.07], [-1.824, 8.36, 13.147], [-3.11, 5.722, 13.465], [2.147, 2.664, 13.553], [-0.265, 6.359, 13.684], [-0.516, 1.94, 13.812], [1.644, 4.986, 15.159], [-1.166, 4.246, 15.102], [-3.472, 8.485, 15.39], [-0.691, 9.232, 15.387], [-1.5, 2.709, 16.522], [-3.755, 6.763, 16.713], [2.48, 1.493, 16.681], [0.071, 5.522, 16.454], [3.505, 3.402, 16.313], [1.113, 7.442, 16.23], [0.739, 2.66, 16.33], [-1.647, 6.707, 16.259], [-3.129, 8.354, 18.075], [-0.833, 4.222, 17.925], [1.683, 5.357, 17.955], [-0.654, 9.593, 18.084], [1.911, 2.781, 18.837], [-0.502, 6.918, 18.802], [-0.579, 1.563, 18.836], [-2.975, 5.688, 18.792], [3.741, 2.563, 19.781], [1.341, 6.661, 19.673], [0.121, 3.304, 19.678], [-2.253, 7.386, 19.762], [-1.674, 3.606, 20.699], [-4.059, 7.736, 20.789], [0.733, 4.96, 20.728], [-1.659, 9.1, 20.77]]}}], "notes_on_the_results": {"notes": ["the search could add or remove atoms at the chemical potentials given, as if from a reservoir, and the interface energy includes what that gained; had the two crystals been their only source, with pure elements left over, the same cells would give 1.19 J/m², or less if those elements reacted in turn", "in cell 1 the thin contact has sheared, changed its structure or lost its order, as most atoms in its middle have left its crystal's sites, and the interface energy includes what that gained"]}, "run_times": ["structure search with the learned potential PET-MAD, 2 runs (164 to 168 atoms): 748 to 1,094 s each on 16 vCPUs (AMD EPYC).", "r²SCAN relaxation in our DFT code (164 atoms): 394 s on 16 vCPUs (Intel Xeon).", "r²SCAN single point in our DFT code (164 atoms): 2,405 s on 16 vCPUs (Intel Xeon)."]}